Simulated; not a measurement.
{"formula": "InSe", "space_group": "I4/mmm", "property": "electric field gradients and quadrupole couplings", "method": {"name": "r²SCAN", "program": "dft", "known_error": "In our tests on 74 crystals, 83 quadrupole couplings of various elements lay typically 10% from the measured ones, and within 25% four times in five, though small ones can be far off."}, "notes": ["The gradients are for atoms at rest. Vzz is the tensor's principal value of largest size. A coupling is the size of eQVzz/h, for the isotope's tabulated quadrupole moment Q (Stone, IAEA, INDC(NDS)-0833, 2021).", "Spin–orbit coupling is left out, which can move the gradients at and beside In. In our tests it moved some heavy elements' by next to nothing, and Bi's in Bi₂Se₃ by over half."], "caution": "Some of these results are doubtful; see the notes after them.", "values": {"sites": {"In": {"Vzz_1e21_V_per_m2": -20.8, "asymmetry": 0.0, "Vzz_axis": "along c (along its bonds to In and Se)", "isotope": "115In", "quadrupole_coupling_size_MHz": 389, "highest_NQR_line_MHz": 64.8}, "Se": {"Vzz_1e21_V_per_m2": 8.04, "asymmetry": 0.0}}}, "structure": {"cell": {"a": 4.173, "c": 11.504}, "sites": [["In", "4e", 0, 0, 0.1228], ["Se", "4e", 0, 0, 0.3528]], "relaxed_in": "r²SCAN", "starting_structure": "a calculated one from the Materials Cloud three-dimensional crystals database, as copied in the data set Massive Atomic Diversity"}, "ground_state": {"method": "r²SCAN", "program": "dft", "energy_above_hull_meV_per_atom": 76, "magnetic_order": "none"}, "notes_on_the_results": {"notes": ["By Löwdin's projections, In's p orbital along the axis of Vzz holds 0.66 electrons, and the two across it 0.45 each on average. These counts move charge from anions to cations, so they compare only between sites with like neighbours, and to about 0.03 electron. In our tests such counts followed large changes of a gradient, but not always those of about 10%.", "At Se, a coarser mesh of k-points may change the gradient by up to a quarter, or by 0.04 × 10²¹ V/m² where it is small.", "The remaining notes are on the crystal's structure and ground state.", "The crystal lies 76 meV per atom above another structure of this formula, one from the Materials Project in space group P6_3/mmc.", "The ground state's bands, in r²SCAN, touch or overlap only slightly, and that functional can close a real gap."]}, "run_times": {"this_property": ["r²SCAN single point with electric field gradients (4 atoms, 10,800 k-points): 13 s on 16 vCPUs (AMD EPYC).", "r²SCAN single point with electric field gradients (4 atoms, 4,000 k-points): 19 s on 4 vCPUs (AMD EPYC).", "r²SCAN single point (4 atoms, 2,048 k-points): 17 s on 4 vCPUs (AMD EPYC).", "Together these used 5.9 vCPU-minutes."]}}